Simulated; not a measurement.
{"formula": "MgHgZn2S4", "space_group": "I-42m", "property": "second-order optical susceptibility", "method": {"name": "r²SCAN perturbation theory to third order, for the electrons at low frequency with the ions held", "program": "The DFT code, with our own scripts for the figures over directions", "known_error": "In our tests on 17 crystals with gaps over 1.5 eV in r²SCAN, a main entry was typically 15% from the one measured with infrared light and at worst 3 times it, in NaNO₂, and small entries were far rougher."}, "notes": ["The response has local fields but no excitons, and keeps r²SCAN's own gap, which is about 2.1 eV on its k-mesh, though a mesh can miss the band edges.", "d is half of χ⁽²⁾, in Voigt's notation with x, y and z along a, b and c. Symmetry, and Kleinman's at low frequency, gives the entries that aren't listed, and all change sign in the inverted crystal.", "A powder's d is Kurtz and Perry's root mean square over orientations, which ignores phase matching. The largest d is a size, without its sign.", "A direction in square brackets is a lattice vector's.", "The tests that give the known error had no compound of Hg.", "The values leave out spin–orbit coupling.", "The remaining notes are on the crystal's structure and ground state.", "The gap in r²SCAN is typically 20 to 30% too narrow, by our tests."], "structure": {"cell": {"a": 5.544, "c": 11.337}, "sites": [["Mg", "2a", 0, 0, 0], ["Hg", "2b", 0, 0, 0.5], ["Zn", "4d", 0, 0.5, 0.25], ["S", "8i", 0.2406, 0.2406, 0.1358]], "relaxed_in": "r²SCAN", "starting_structure": "a calculated one from the Alexandria database"}, "values": {"powder_d_pm_per_V": 13.6, "largest_d_with_pump_and_harmonic_polarised_alike_pm_per_V": 18.5, "light_polarised_for_that_d": "along [221]", "d_pm_per_V": {"d14": 16.0}, "refractive_indices_for_light_polarised": {"across c": 2.343, "along c": 2.361}, "miller_ratio_pm_per_V": 0.147}, "ground_state": {"method": "r²SCAN", "program": "dft", "energy_above_hull_meV_per_atom": 31, "magnetic_order": "none"}, "notes_on_the_results": {"notes": ["Miller's ratio is the powder's d over the cube of the mean linear susceptibility. The run bounds its own numerical error at 0.01 pm/V in an entry of d."]}, "run_times": {"this_property": ["r²SCAN DFPT Raman tensors and χ⁽²⁾ with their ground state (8 atoms, 4×4×4 k-mesh, 9×9×9 k-mesh for the density and further k-points of its own for the field's response): 2.0 min on 16 vCPUs (AMD EPYC)."]}}